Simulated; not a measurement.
{"material": "amorphous SiO₂/largely crystalline HfO₂ with an oxide layer of 50% Ba and 50% Yb", "family": "dipole layers between amorphous silica and largely crystalline hafnia", "design": {"dopant": "Ba", "codopant": "Yb", "share": 50}, "added_cations_1e14_per_cm2": {"Ba": 3.63, "Yb": 3.63}, "method": "Learned potentials made this structure. NEP89 quenched the two films, and PET-MAD relaxed them, and then, with every mass set to 25 u, melted the middle of the stack at 5000 K, held it at 3200 K for 4.5 ps, cooled it to 1400 K in 9 ps and then to 100 K, and relaxed it. r²SCAN in VASP at 420 eV (PAW, Γ point, dipole correction) then relaxed it for up to 12 steps, towards 0.12 eV/Å. Atoms tagged 0 stayed where the potentials put them, and those tagged 2 moved as one body. A threshold shift is the vacuum step of a blank, which is the same stack with a layer of HfO₂, less this stack's. The learned potential is poor for open 4f shells, so it melted Lu in place of Yb, and only the DFT relaxation tells the two apart. There Yb is trivalent, with its 4f electrons held in the core, so their levels are left out of the gap. Our DFT code has no PAW file of Eu, Gd or Yb with 4f in the core, so VASP calculated these cells. The undoped ones are our DFT code's.", "check_against_measurements": "This method missed its check: for six elements, differences between mean shifts were 0.32 V off, where 0.25 was allowed and predicting no change gives 0.44. That supports a large change's direction, and not its size. The other quantities are unchecked. No measured shift was compared for Ba. No measured shift was compared for Yb.", "limits": "There is no silicon channel, gate metal or fixed charge, and the layer was put at the interface by hand. The potentials have no explicit long-range electrostatics. PET-MAD's energies favour large dipoles more than r²SCAN's do, so it probably exaggerates differences between layers. The slab's free faces can set its gap. The melt's height is fixed by an assumed volume for each oxide, which the added thickness mostly repeats.", "note": "This is one small glass. Its step scatters from glass to glass by 0.6 to 1.2 V, depending on the layer, so only the mean of many is a prediction. A state's shares are of its weight inside VASP's PAW spheres, and another division would give other shares.", "zero_of_the_shifts": "The blank only adds HfO₂ to HfO₂, which should shift nothing, yet its vacuum step lies 0.26 ± 0.05 V from that of the stack with no layer, for an unknown cause. So the zero of these shifts is unsure by about that much, and those from the blank were mostly more negative than the measured ones.", "threshold_shift_of_all_cells_V": {"mean": -0.922, "standard_error": 0.08, "cells": 127, "mean_from_the_stack_with_no_layer": -0.654}, "r2SCAN": {"vacuum_step_hafnia_less_silica_eV": -1.196, "slab_gap_eV": 4.18, "highest_filled_state_shares": {"Si": 0.01, "O": 0.97, "Hf": 0.0, "Yb": 0.0, "Ba": 0.01}, "lowest_empty_state_shares": {"Si": 0.0, "O": 0.14, "Hf": 0.86, "Yb": 0.0, "Ba": 0.0}, "threshold_shift_V": -0.645, "largest_force_left_eV_per_angstrom": 0.345, "dopants": {"Ba": {"effective_coordination_number": 4.8, "oxygen_bond_angstrom": 2.655, "share_of_its_oxygens_on_Si": 0.53, "share_of_its_oxygens_on_Hf": 0.53}, "Yb": {"effective_coordination_number": 4.88, "oxygen_bond_angstrom": 2.166, "share_of_its_oxygens_on_Si": 0.62, "share_of_its_oxygens_on_Hf": 0.38}}, "Si_O_Si_bridges": 42, "oxygens_on_one_Si": 12, "O_O_bonds": 0}, "structure_from_the_learned_potentials": {"cell_angstrom": [10.5, 10.5, 30.0], "elements": "Si O O O O Si Si O O O Si O Si O O Si Si O Si Si O O O O O O O Si O O Si O O O O O O O Si O Si Si O O Si O Si O O O O Si O O O O Si O O O Si O O Si O O Si O O Si Si Si O O O O Hf O O Hf Hf O O O O O Hf O O O O O Hf O O O Hf O O O O O O Hf O O Hf Hf Hf O O O O O Hf O O Hf Hf Hf O O Hf O O Hf O O O O Hf Hf O O Hf O Hf O Hf Hf O Hf Hf O Yb O Ba Yb Ba O Ba O O O Ba O O Yb Yb O O O", "tags": "111110100100100011010101010011010011110010011010100100100001111001011011112111211211121112121122212211112122121221111112222221212122112222122222111111111111111111", "positions_angstrom": [[9.046, 4.626, 12.006], [6.263, 7.095, 11.726], [3.735, 7.617, 12.149], [6.978, 9.577, 12.328], [7.025, 2.266, 16.322], [1.683, 9.349, 6.174], [9.138, 6.9, 9.837], [3.358, 4.165, 8.77], [4.925, 0.256, 5.932], [8.352, 8.181, 10.465], [9.61, 0.079, 6.358], [5.833, 0.377, 8.398], [1.879, 1.404, 10.927], [0.012, 7.313, 9.05], [5.95, 8.423, 5.602], [5.747, 9.278, 8.668], [7.558, 2.662, 10.089], [1.001, 2.739, 11.04], [7.364, 8.308, 6.446], [2.889, 0.609, 13.767], [2.105, 6.207, 8.017], [2.704, 4.141, 12.651], [8.967, 1.576, 6.18], [7.064, 1.386, 13.709], [4.511, 8.769, 7.723], [5.267, 8.762, 10.127], [7.072, 8.589, 8.03], [4.584, 9.181, 6.129], [7.16, 1.349, 11.048], [10.466, 9.128, 14.668], [1.116, 0.447, 8.479], [1.903, 0.886, 12.486], [8.209, 4.13, 6.87], [3.106, 8.949, 5.451], [10.122, 6.563, 14.866], [8.743, 7.825, 13.032], [8.709, 3.418, 10.995], [3.033, 9.473, 13.757], [8.014, 2.541, 7.102], [8.266, 6.064, 8.771], [7.666, 0.564, 12.365], [0.682, 6.831, 7.646], [0.907, 7.991, 6.567], [9.252, 0.447, 12.457], [4.813, 7.412, 10.942], [1.533, 2.036, 8.464], [7.903, 1.709, 15.103], [8.243, 2.182, 8.674], [1.579, 5.225, 10.484], [2.145, 10.183, 7.486], [6.48, 2.259, 6.695], [10.204, 7.752, 13.782], [10.131, 0.107, 7.916], [10.202, 5.732, 6.99], [6.231, 3.502, 9.98], [7.892, 6.78, 6.277], [8.597, 5.654, 7.221], [3.987, 2.076, 7.504], [8.492, 9.428, 6.039], [9.332, 5.954, 11.114], [1.409, 4.165, 11.734], [4.001, 6.345, 9.991], [0.079, 4.445, 12.666], [5.31, 1.259, 7.136], [0.48, 10.253, 5.48], [3.311, 1.884, 10.229], [3.064, 2.584, 8.702], [1.268, 0.153, 10.076], [2.86, 7.259, 14.776], [2.675, 5.5, 9.337], [2.675, 7.927, 13.302], [7.581, 8.134, 11.901], [1.866, 5.316, 18.777], [7.405, 2.574, 20.193], [1.992, 9.256, 22.735], [10.43, 7.528, 20.012], [7.033, 9.287, 19.176], [5.195, 8.299, 19.648], [8.991, 9.256, 22.734], [3.754, 9.589, 19.084], [1.806, 6.44, 20.405], [3.742, 8.93, 24.548], [3.773, 0.22, 20.852], [5.514, 2.942, 18.6], [0.201, 0.042, 20.888], [1.988, 1.284, 22.534], [0.285, 3.781, 18.517], [0.232, 2.541, 20.333], [3.82, 2.784, 20.483], [5.491, 4.005, 22.734], [7.466, 4.898, 16.62], [8.992, 4.008, 22.737], [5.661, 6.498, 20.425], [9.202, 2.599, 14.668], [3.741, 1.237, 24.488], [0.24, 6.49, 24.499], [3.743, 10.369, 23.017], [2.143, 2.796, 18.57], [7.242, 6.488, 24.493], [1.992, 4.008, 22.732], [0.255, 5.217, 20.958], [7.265, 0.088, 20.833], [0.092, 4.119, 16.608], [5.573, 1.672, 20.352], [0.244, 3.678, 24.547], [5.335, 5.601, 18.725], [5.491, 7.784, 24.124], [0.24, 10.371, 23.018], [7.468, 3.496, 18.098], [7.24, 3.678, 24.549], [9.027, 10.059, 18.81], [0.24, 8.932, 24.547], [8.989, 1.284, 22.537], [5.523, 0.275, 18.828], [3.754, 4.206, 18.781], [7.173, 5.249, 20.96], [8.982, 4.862, 18.901], [9.043, 1.365, 20.22], [8.959, 6.143, 20.42], [8.991, 7.784, 24.125], [8.992, 6.536, 22.54], [3.743, 6.488, 24.496], [5.491, 2.533, 24.123], [5.489, 1.283, 22.537], [0.241, 1.238, 24.49], [2.09, 1.658, 20.36], [7.24, 8.93, 24.548], [3.861, 4.296, 16.807], [5.489, 6.531, 22.54], [2.351, 8.237, 19.688], [8.991, 2.533, 24.123], [1.99, 7.785, 24.128], [0.534, 8.85, 17.343], [7.549, 7.592, 20.096], [0.242, 5.123, 23.025], [5.492, 9.255, 22.732], [3.742, 5.122, 23.023], [7.242, 1.237, 24.495], [0.506, 9.296, 19.314], [7.242, 5.12, 23.022], [1.99, 6.536, 22.543], [1.992, 2.533, 24.12], [7.243, 10.371, 23.021], [3.741, 3.679, 24.548], [2.059, 9.082, 15.905], [7.223, 8.555, 17.313], [5.23, 3.369, 12.201], [9.08, 9.167, 16.607], [4.49, 1.632, 16.525], [8.692, 0.339, 15.493], [5.5, 6.602, 16.468], [1.993, 0.213, 18.921], [3.719, 5.614, 20.786], [3.723, 9.373, 17.092], [2.027, 4.767, 15.133], [1.898, 0.728, 15.088], [9.147, 2.331, 18.321], [10.372, 0.812, 14.102], [8.997, 4.74, 15.206], [4.166, 1.493, 13.874], [8.031, 4.791, 13.229], [1.102, 7.698, 12.859]]}, "structure_after_r2SCAN": {"cell_angstrom": [10.5, 10.5, 30.0], "elements": "Si O O O O Si Si O O O Si O Si O O Si Si O Si Si O O O O O O O Si O O Si O O O O O O O Si O Si Si O O Si O Si O O O O Si O O O O Si O O O Si O O Si O O Si O O Si Si Si O O O O Hf O O Hf Hf O O O O O Hf O O O O O Hf O O O Hf O O O O O O Hf O O Hf Hf Hf O O O O O Hf O O Hf Hf Hf O O Hf O O Hf O O O O Hf Hf O O Hf O Hf O Hf Hf O Hf Hf O Yb O Ba Yb Ba O Ba O O O Ba O O Yb Yb O O O", "tags": "111110100100100011010101010011010011110010011010100100100001111001011011112111211211121112121122212211112122121221111112222221212122112222122222111111111111111111", "positions_angstrom": [[9.058, 4.61, 11.984], [6.312, 7.059, 11.667], [3.79, 7.444, 12.123], [7.003, 9.543, 12.322], [7.162, 2.137, 16.295], [1.683, 9.349, 6.174], [9.145, 6.896, 9.828], [3.358, 4.165, 8.77], [4.925, 0.256, 5.932], [8.376, 8.193, 10.43], [9.61, 0.079, 6.358], [5.833, 0.377, 8.398], [1.872, 1.423, 10.899], [0.012, 7.313, 9.05], [5.95, 8.423, 5.602], [5.747, 9.278, 8.668], [7.578, 2.646, 10.098], [1.012, 2.768, 11.024], [7.364, 8.308, 6.446], [2.956, 0.503, 13.635], [2.105, 6.207, 8.017], [2.72, 4.111, 12.673], [8.967, 1.576, 6.18], [7.134, 1.309, 13.71], [4.511, 8.769, 7.723], [5.271, 8.751, 10.126], [7.072, 8.589, 8.03], [4.584, 9.181, 6.129], [7.191, 1.331, 11.05], [10.611, 9.109, 14.469], [1.116, 0.447, 8.479], [1.9, 0.905, 12.452], [8.209, 4.13, 6.87], [3.106, 8.949, 5.451], [10.011, 6.67, 14.94], [8.778, 7.792, 12.973], [8.749, 3.395, 10.977], [2.989, 9.373, 13.542], [8.014, 2.541, 7.102], [8.266, 6.064, 8.771], [7.713, 0.523, 12.348], [0.682, 6.831, 7.646], [0.907, 7.991, 6.567], [9.301, 0.396, 12.407], [4.854, 7.36, 10.893], [1.533, 2.036, 8.464], [8.034, 1.594, 15.072], [8.243, 2.182, 8.674], [1.609, 5.242, 10.512], [2.145, 10.183, 7.486], [6.48, 2.259, 6.695], [10.241, 7.698, 13.701], [10.131, 0.107, 7.916], [10.202, 5.732, 6.99], [6.252, 3.492, 9.998], [7.892, 6.78, 6.277], [8.597, 5.654, 7.221], [3.987, 2.076, 7.504], [8.492, 9.428, 6.039], [9.337, 5.94, 11.096], [1.427, 4.175, 11.752], [4.033, 6.336, 9.915], [0.086, 4.46, 12.671], [5.31, 1.259, 7.136], [0.48, 10.253, 5.48], [3.317, 1.88, 10.218], [3.064, 2.584, 8.702], [1.268, 0.153, 10.071], [2.892, 7.204, 14.722], [2.675, 5.5, 9.337], [2.688, 7.789, 13.218], [7.607, 8.115, 11.861], [2.02, 5.237, 18.518], [7.494, 2.422, 20.008], [2.102, 9.124, 22.471], [10.566, 7.411, 19.799], [7.148, 9.173, 18.925], [5.315, 8.134, 19.331], [9.101, 9.124, 22.469], [3.878, 9.448, 18.855], [1.924, 6.328, 20.152], [3.853, 8.798, 24.284], [3.878, 0.064, 20.611], [5.59, 2.788, 18.44], [0.337, -0.085, 20.641], [2.098, 1.151, 22.269], [0.359, 3.716, 18.444], [0.325, 2.395, 20.16], [3.905, 2.624, 20.289], [5.601, 3.872, 22.469], [7.514, 4.778, 16.478], [9.102, 3.876, 22.473], [5.784, 6.376, 20.181], [9.299, 2.515, 14.609], [3.851, 1.105, 24.224], [0.35, 6.357, 24.234], [3.853, 10.237, 22.753], [2.206, 2.708, 18.423], [7.352, 6.356, 24.229], [2.103, 3.876, 22.468], [0.374, 5.072, 20.664], [7.37, -0.062, 20.592], [0.153, 4.084, 16.535], [5.666, 1.52, 20.131], [0.354, 3.546, 24.283], [5.503, 5.396, 18.535], [5.601, 7.651, 23.859], [0.351, 10.239, 22.754], [7.538, 3.419, 17.981], [7.35, 3.546, 24.285], [9.141, 9.911, 18.588], [0.351, 8.799, 24.282], [9.099, 1.152, 22.273], [5.633, 0.131, 18.604], [3.87, 4.053, 18.621], [7.296, 5.142, 20.722], [9.049, 4.787, 18.711], [9.142, 1.227, 19.988], [9.066, 6.072, 20.195], [9.101, 7.652, 23.86], [9.103, 6.403, 22.275], [3.853, 6.356, 24.231], [5.601, 2.4, 23.859], [5.599, 1.151, 22.273], [0.351, 1.106, 24.226], [2.172, 1.503, 20.12], [7.35, 8.797, 24.284], [3.998, 4.113, 16.645], [5.599, 6.399, 22.276], [2.466, 8.121, 19.457], [9.102, 2.4, 23.859], [2.101, 7.653, 23.863], [0.62, 8.671, 17.133], [7.651, 7.473, 19.835], [0.352, 4.991, 22.76], [5.602, 9.122, 22.467], [3.852, 4.989, 22.758], [7.352, 1.104, 24.23], [0.625, 9.168, 19.076], [7.352, 4.988, 22.758], [2.1, 6.403, 22.278], [2.102, 2.4, 23.855], [7.353, 10.238, 22.756], [3.851, 3.546, 24.283], [2.168, 9.036, 15.783], [7.338, 8.414, 17.077], [5.255, 3.309, 12.21], [9.197, 8.92, 16.346], [4.644, 1.495, 16.327], [8.828, 0.215, 15.412], [5.602, 6.546, 16.321], [2.116, 0.076, 18.648], [3.832, 5.476, 20.538], [3.89, 9.22, 16.877], [2.122, 4.726, 15.189], [2.039, 0.642, 14.999], [9.25, 2.267, 18.181], [10.485, 0.77, 13.999], [9.091, 4.672, 15.145], [4.273, 1.329, 13.67], [8.039, 4.762, 13.204], [1.124, 7.463, 12.796]]}, "run_times": ["melt and quench of 2 cells with the learned potential PET-MAD, 64 runs (162 atoms): 2,030 to 5,521 s each on 4 vCPUs (AMD EPYC, Intel Xeon).", "r²SCAN relaxation in VASP, 128 runs (162 atoms): 865 to 6,816 s each on 16 vCPUs (AMD EPYC, Intel Xeon).", "HSE06 single point in VASP, 4 runs (162 atoms): 1,138 to 2,024 s each on 16 vCPUs (AMD EPYC, Intel Xeon)."]}